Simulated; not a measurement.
{"formula": "NaCaNi", "space_group": "P-3m1", "property": "magnetic ground state among collinear orders", "method": {"name": "r²SCAN", "program": "dft", "known_error": "On metals of V to Ni other than oxides and halides in our tests, it told rightly whether a magnet has a net moment or is an antiferromagnet in 82 of 96, made strong magnets' net moments 14% too large on average, and gave moments to 13 of 22 that have no magnetic order. Its competing phases and elements may have used any of our builds. Put on one zero, their energies agreed within 0.13 meV per atom in nine of ten, but about one magnetic run in fifty ended in another state."}, "notes": ["The moments are spins alone, and a site's is that within a sphere whose radius is about 0.4 of its atom's shortest bond.", "The polarisation is averaged over about 0.1 eV.", "Moments that are too large can reverse the polarisation's sign, as they do in iron.", "In our tests r²SCAN made most magnetic metals' net moments too large, a few by over half. A weak moment can be several times too large, and even a large one may not be real."], "caution": "Some of these results are doubtful; see the notes after them.", "structure": {"cell": {"a": 3.944, "c": 13.284}, "sites": [["Na", "2d", "1/3", "2/3", 0.1138], ["Ca", "2c", 0, 0, 0.3602], ["Ni", "2d", "1/3", "2/3", 0.4996]], "relaxed_in": "r²SCAN", "starting_structure": "a calculated one from the Alexandria database"}, "values": {"magnetic_order": "ferromagnetic", "kind_of_order_is_decided_in_this_method": false, "net_moment_μB_per_formula_unit": 0.17, "magnetisation_T": 0.022, "site_moments_μB": {"Ni": 0.22}, "spin_polarisation_at_fermi_level_percent": 14, "list_of_orders": [{"order": "parallel spins", "energy_meV_per_magnetic_atom": 0}, {"order": "spins opposed in all of the Ni–Ni pairs at 13.27 Å", "energy_meV_per_magnetic_atom": 0.1}, {"order": "no moments", "energy_meV_per_magnetic_atom": 7.5}]}, "ground_state": {"method": "r²SCAN", "program": "dft", "energy_above_hull_meV_per_atom": 6}, "notes_on_the_results": {"notes": ["By their coarse meshes of k-points, the list's energies can be several meV off.", "The magnetic order is undecided, since the lowest states are too close to rank with confidence. The values are for one of them. DFT often gives a metal weak moments that the real one lacks, so this one's may not be real.", "This is the lowest state found from nine collinear starts. The list's distances and energies, per Ni, are from rougher runs with fewer k-points, on the structure relaxed from parallel spins. With the two compared states relaxed and with the full k-points, the best other state lies 0.2 meV per Ni higher."]}}